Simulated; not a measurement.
{"formula": "Hf3MnFe2", "space_group": "P4/mmm", "property": "plasma frequency and Fermi velocity", "method": {"name": "r²SCAN", "program": "The DFT code and BoltzTraP2 26.3.1", "known_error": "In our tests on 28 metals, its plasma frequencies missed the measured ones by 13% in the median and were mostly too high, most of all in the magnets Fe and FeSn, at 1.7 and 2.6 times the measured."}, "notes": ["BoltzTraP2 interpolated the bands from 720 irreducible k-points. The sums over the Fermi surface are at 300 K, without spin–orbit coupling. The plasma frequency is Drude's, unscreened. All electrons are taken to have one mean free path λ, which isn't calculated. Correlations that make electrons heavier are left out.", "These are the figures of the magnetic order that is given, and can change much with that order.", "The remaining notes are on the crystal's structure and ground state.", "r²SCAN puts the magnetic metals Cr, Fe and Co too low in energy beside many of their compounds, so one that has been made can seem unstable, most of all where that element is among its competing phases.", "r²SCAN can give a metal moments that are too large, or that the real one lacks, and can choose the wrong order."], "caution": "The crystal's structure or ground state is in some doubt; see the notes after the results.", "structure": {"cell": {"a": 3.171, "c": 9.566}, "sites": [["Hf", "1a", 0, 0, 0], ["Hf", "2g", 0, 0, 0.3225], ["Mn", "1d", 0.5, 0.5, 0.5], ["Fe", "2h", 0.5, 0.5, 0.1631]], "relaxed_in": "r²SCAN", "starting_structure": "a calculated one from the Alexandria database"}, "values": {"plasma_frequency_eV": 3.19, "rms_fermi_velocity_1e5_m_per_s": 2.98, "resistivity_times_mean_free_path_1e-16_ohm_m2": 16.7, "lowest_plasma_frequency_eV": 1.76, "highest_plasma_frequency_eV": 3.7, "resistivity_times_mean_free_path_along_best_axis_1e-16_ohm_m2": 12.6, "resistivity_times_mean_free_path_along_worst_axis_1e-16_ohm_m2": 47.6}, "ground_state": {"method": "r²SCAN", "program": "dft", "energy_above_hull_meV_per_atom": 86, "magnetic_order": "antiferromagnetic"}, "notes_on_the_results": {"notes": ["The plasma frequency is 3.70 eV in the ab plane and 1.76 along c, with a root mean square of 3.19. On their own k-mesh, these sums have 0.70 states per eV and atom at the Fermi level.", "The resistivity times λ is 12.6 × 10⁻¹⁶ Ω m² in the ab plane and 47.6 along c, with a harmonic mean of 16.7.", "The remaining notes are on the crystal's structure and ground state.", "Against the structure on which the magnetic orders were first compared, the lowest one's relaxation strains the crystal by up to 2.0% and shifts atoms by up to 0.04 Å."]}, "run_times": {"this_property": ["r²SCAN single point with band energies, 8 runs (12 atoms, 484 k-points, spin-polarised): from 49 s (bands at 63 k-points) to 1.8 min (bands at 320 k-points) on 16 vCPUs (AMD EPYC), summing to 9.4 min.", "BoltzTraP2, band interpolation and Boltzmann transport, 4 runs (12 atoms, 26 bands): from 5 s (135 irreducible k-points) to 11 s (720 irreducible k-points) on 4 vCPUs (AMD EPYC), summing to 28 s.", "Together these used 2.5 vCPU-hours."]}}